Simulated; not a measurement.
{"material": "amorphous SiO₂/largely crystalline HfO₂ with an oxide layer of 50% Al and 50% Sn", "family": "dipole layers between amorphous silica and largely crystalline hafnia", "design": {"dopant": "Al", "codopant": "Sn", "share": 50}, "added_cations_1e14_per_cm2": {"Al": 3.63, "Sn": 3.63}, "method": "Learned potentials made this structure. NEP89 quenched the two films, and PET-MAD relaxed them, and then, with every mass set to 25 u, melted the middle of the stack at 5000 K, held it at 3200 K for 4.5 ps, cooled it to 1400 K in 9 ps and then to 100 K, and relaxed it. r²SCAN at 500 eV (PAW, Γ point, dipole correction) then relaxed it for up to 12 steps, towards 0.12 eV/Å. Atoms tagged 0 stayed where the potentials put them, and those tagged 2 moved as one body. The undoped stacks' and crystalline oxides' values were calculated beforehand in the DFT code, with the same PAW files. A threshold shift is the vacuum step of a blank, which is the same stack with a layer of HfO₂, less this stack's.", "check_against_measurements": "This method missed its check: for six elements, differences between mean shifts were 0.32 V off, where 0.25 was allowed and predicting no change gives 0.44. That supports a large change's direction, and not its size. The other quantities are unchecked. Measured with Al alone, in other stacks: +40 mV for each 10¹⁴/cm² (Suarez-Segovia et al., IEEE Electron Device Letters), and +0.12 V for 0.56 nm of its oxide (Zheng et al., IEEE Transactions on Electron Devices, 2022). No measured shift was compared for Sn.", "limits": "There is no silicon channel, gate metal or fixed charge, and the layer was put at the interface by hand. The potentials have no explicit long-range electrostatics. PET-MAD's energies favour large dipoles more than r²SCAN's do, so it probably exaggerates differences between layers. The slab's free faces can set its gap. The melt's height is fixed by an assumed volume for each oxide, which the added thickness mostly repeats.", "note": "This is one small glass. Its step scatters from glass to glass by 0.6 to 1.2 V, depending on the layer, so only the mean of many is a prediction. A state's shares are as the DFT code divides it among the atoms, and another division would give other shares.", "zero_of_the_shifts": "The blank only adds HfO₂ to HfO₂, which should shift nothing, yet its vacuum step lies 0.26 ± 0.05 V from that of the stack with no layer, for an unknown cause. So the zero of these shifts is unsure by about that much, and those from the blank were mostly more negative than the measured ones.", "threshold_shift_of_all_cells_V": {"mean": 0.034, "standard_error": 0.079, "cells": 118, "mean_from_the_stack_with_no_layer": 0.298}, "r2SCAN": {"vacuum_step_hafnia_less_silica_eV": -1.168, "slab_gap_eV": 1.673, "highest_filled_state_shares": {"O": 0.96, "Si": 0.0, "Hf": 0.04, "Sn": 0.0, "Al": 0.0}, "lowest_empty_state_shares": {"O": 0.52, "Si": 0.02, "Hf": 0.01, "Sn": 0.41, "Al": 0.03}, "threshold_shift_V": -0.062, "largest_force_left_eV_per_angstrom": 0.29, "dopants": {"Al": {"effective_coordination_number": 3.85, "oxygen_bond_angstrom": 1.794, "share_of_its_oxygens_on_Si": 0.56, "share_of_its_oxygens_on_Hf": 0.44}, "Sn": {"effective_coordination_number": 5.1, "oxygen_bond_angstrom": 2.04, "share_of_its_oxygens_on_Si": 0.16, "share_of_its_oxygens_on_Hf": 0.79}}, "Si_O_Si_bridges": 42, "oxygens_on_one_Si": 12, "O_O_bonds": 0}, "structure_from_the_learned_potentials": {"cell_angstrom": [10.5, 10.5, 29.0], "elements": "O Si O O Si Si O O O O O Si O Si O Si O O Si O O O O Si Si O Si O Si O Si O O O Si Si O O Si O O O Si O Si O Si Si Si O O O Si Si O O O Si O O O O O O O Si O O O O O O O O O Hf Hf O O O O O O O O Hf O O O O O O O Hf O O O O O O Hf Hf O O O O Hf O Hf Hf O O O Hf Hf O O O O Hf O O O Hf O Hf O O O Hf Hf Hf O Hf O Hf O Hf Hf Hf Hf O O Hf O O Sn O O O Sn O O O O O O O Al Al Al Sn Sn O Al O", "tags": "1000001100100110001011011011110010101011100100010011000011100010000010102122111222221221122212122111122111111221111212211121222222222211112211111111111111111111111111", "positions_angstrom": [[8.232, 9.937, 9.639], [5.124, 1.172, 6.252], [5.323, 3.706, 8.59], [8.865, 1.651, 5.955], [7.66, 2.62, 6.474], [10.136, 1.412, 6.925], [5.136, 3.093, 15.345], [3.608, 0.468, 10.58], [8.237, 4.099, 6.221], [4.528, 6.225, 8.596], [10.119, 9.264, 11.716], [8.641, 9.618, 8.082], [7.549, 8.554, 5.23], [3.078, 1.174, 11.979], [3.048, 2.795, 11.85], [0.167, 6.698, 8.616], [8.772, 8.165, 7.38], [3.753, 8.69, 9.057], [2.909, 10.005, 9.451], [9.89, 0.076, 7.803], [9.55, 3.599, 10.303], [7.338, 4.56, 16.33], [0.75, 8.021, 7.82], [9.619, 7.746, 11.482], [0.594, 10.39, 11.084], [2.434, 0.303, 8.116], [6.549, 8.1, 11.271], [8.07, 7.567, 11.172], [2.235, 3.809, 10.884], [3.357, 4.612, 10.05], [5.025, 7.752, 8.64], [9.002, 6.321, 5.411], [6.341, 1.506, 10.167], [10.246, 2.674, 7.954], [9.826, 1.406, 15.473], [6.013, 2.256, 8.787], [4.785, 5.917, 15.034], [3.163, 4.462, 7.192], [10.49, 2.548, 9.566], [1.129, 4.603, 11.756], [6.445, 9.71, 11.509], [3.552, 1.296, 5.872], [1.809, 5.321, 6.89], [1.563, 0.577, 12.195], [9.44, 5.14, 6.44], [1.423, 5.681, 8.443], [2.34, 0.419, 6.506], [8.799, 7.515, 14.225], [8.935, 7.883, 5.771], [7.305, 10.165, 7.357], [1.541, 9.489, 10.125], [8.25, 1.093, 11.822], [4.047, 4.688, 8.584], [1.264, 8.144, 6.271], [5.156, 1.198, 7.89], [0.493, 4.634, 6.17], [6.165, 7.888, 9.709], [7.357, 0.335, 10.757], [10.38, 1.06, 10.221], [9.471, 5.82, 7.917], [0.996, 1.225, 6.1], [10.416, 8.448, 5.367], [9.742, 6.944, 12.933], [2.024, 6.709, 6.024], [6.22, 2.295, 5.762], [6.49, 9.203, 6.309], [7.465, 2.416, 8.078], [5.609, 8.139, 7.164], [10.354, 7.03, 10.184], [2.268, 9.375, 5.983], [1.555, 2.902, 9.731], [5.518, 10.246, 5.574], [4.464, 4.958, 23.72], [5.889, 4.983, 20.057], [6.949, 10.207, 21.952], [8.424, 3.207, 23.339], [1.478, 5.909, 18.688], [5.535, 1.441, 20.119], [0.867, 8.894, 20.175], [1.699, 3.204, 21.953], [4.467, 8.456, 23.716], [6.946, 3.208, 21.957], [9.671, 3.216, 21.752], [4.467, 1.457, 23.717], [0.905, 3.006, 18.007], [5.834, 4.958, 22.247], [4.424, 10.209, 21.76], [2.694, 7.475, 19.273], [6.398, 2.88, 18.271], [1.699, 6.704, 21.956], [2.025, 1.452, 23.767], [9.719, 1.459, 23.705], [8.045, 9.478, 19.139], [0.586, 4.954, 22.238], [7.429, 8.622, 16.441], [7.278, 8.458, 23.768], [2.024, 4.952, 23.768], [10.242, 9.489, 17.703], [4.92, 8.525, 20.101], [1.87, 8.889, 15.761], [4.686, 3.361, 19.565], [0.589, 8.453, 22.236], [4.42, 6.709, 21.761], [2.623, 2.996, 15.476], [0.767, 0.858, 16.064], [4.581, 7.901, 17.525], [10.172, 3.11, 19.534], [2.304, 5.531, 16.967], [7.098, 10.005, 15.006], [0.589, 1.453, 22.236], [7.28, 1.456, 23.767], [2.881, 10.382, 18.316], [7.204, 1.549, 14.335], [9.938, 10.228, 19.592], [7.19, 4.823, 18.272], [2.025, 8.455, 23.767], [9.77, 7.832, 15.513], [6.948, 6.707, 21.957], [1.702, 10.204, 21.95], [5.985, 7.107, 16.269], [10.254, 6.739, 18.242], [8.959, 2.315, 16.482], [9.717, 4.959, 23.713], [2.218, 1.798, 17.174], [9.719, 8.456, 23.708], [8.425, 6.705, 23.34], [4.419, 3.212, 21.762], [9.672, 6.708, 21.751], [7.277, 4.957, 23.77], [3.17, 3.203, 23.346], [8.425, 10.205, 23.337], [5.836, 1.456, 22.245], [9.675, 10.208, 21.751], [3.171, 10.203, 23.343], [5.279, 8.903, 15.222], [6.963, 0.771, 18.829], [0.628, 1.297, 20.146], [4.573, 6.636, 19.314], [3.171, 6.703, 23.346], [5.837, 8.457, 22.245], [2.987, 9.346, 19.974], [0.688, 4.765, 20.156], [3.359, 5.001, 19.603], [3.612, 9.309, 16.4], [8.019, 8.847, 13.7], [3.728, 0.744, 16.029], [6.984, 2.622, 16.096], [3.715, 2.957, 17.909], [6.646, 0.692, 16.84], [7.518, 6.553, 14.623], [3.837, 4.514, 16.272], [5.692, 7.234, 12.3], [8.777, 4.367, 19.153], [8.579, 3.926, 12.826], [7.186, 6.839, 18.093], [5.135, 5.446, 17.604], [3.964, 1.0, 13.304], [8.706, 1.486, 19.349], [3.898, 1.932, 14.759], [8.434, 2.191, 13.136], [9.915, 4.312, 11.832], [6.119, 5.494, 13.348], [8.839, 7.978, 17.709], [9.187, 10.382, 15.408], [0.204, 9.418, 15.953], [9.951, 1.968, 13.989]]}, "structure_after_r2SCAN": {"cell_angstrom": [10.5, 10.5, 29.0], "elements": "O Si O O Si Si O O O O O Si O Si O Si O O Si O O O O Si Si O Si O Si O Si O O O Si Si O O Si O O O Si O Si O Si Si Si O O O Si Si O O O Si O O O O O O O Si O O O O O O O O O Hf Hf O O O O O O O O Hf O O O O O O O Hf O O O O O O Hf Hf O O O O Hf O Hf Hf O O O Hf Hf O O O O Hf O O O Hf O Hf O O O Hf Hf Hf O Hf O Hf O Hf Hf Hf Hf O O Hf O O Sn O O O Sn O O O O O O O Al Al Al Sn Sn O Al O", "tags": "1000001100100110001011011011110010101011100100010011000011100010000010102122111222221221122212122111122111111221111212211121222222222211112211111111111111111111111111", "positions_angstrom": [[8.24, 9.902, 9.642], [5.124, 1.172, 6.252], [5.323, 3.706, 8.59], [8.865, 1.651, 5.955], [7.66, 2.62, 6.474], [10.136, 1.412, 6.925], [5.71, 3.034, 15.052], [3.658, 0.504, 10.487], [8.237, 4.099, 6.221], [4.528, 6.225, 8.596], [10.257, 9.241, 11.737], [8.641, 9.618, 8.082], [7.549, 8.554, 5.23], [3.198, 1.173, 11.909], [3.092, 2.79, 11.847], [0.167, 6.698, 8.616], [8.772, 8.165, 7.38], [3.753, 8.69, 9.057], [2.934, 10.012, 9.416], [9.89, 0.076, 7.803], [9.617, 3.65, 10.469], [7.892, 4.354, 16.067], [0.75, 8.021, 7.82], [9.787, 7.753, 11.369], [0.694, 10.419, 11.089], [2.434, 0.303, 8.116], [6.766, 7.944, 11.238], [8.29, 7.552, 10.911], [2.279, 3.828, 10.908], [3.398, 4.621, 10.069], [5.025, 7.752, 8.64], [9.002, 6.321, 5.411], [6.319, 1.419, 10.149], [10.246, 2.674, 7.954], [10.325, 1.394, 15.148], [6.013, 2.256, 8.787], [5.536, 5.727, 14.818], [3.163, 4.462, 7.192], [10.503, 2.6, 9.598], [1.222, 4.649, 11.815], [6.594, 9.541, 11.594], [3.552, 1.296, 5.872], [1.809, 5.321, 6.89], [1.703, 0.542, 12.208], [9.44, 5.14, 6.44], [1.423, 5.681, 8.443], [2.34, 0.419, 6.506], [9.371, 7.42, 14.092], [8.935, 7.883, 5.771], [7.305, 10.165, 7.357], [1.577, 9.5, 10.109], [8.266, 1.092, 11.726], [4.047, 4.688, 8.584], [1.264, 8.144, 6.271], [5.156, 1.198, 7.89], [0.493, 4.634, 6.17], [6.113, 7.817, 9.785], [7.342, 0.26, 10.742], [10.441, 1.1, 10.272], [9.471, 5.82, 7.917], [0.996, 1.225, 6.1], [10.416, 8.448, 5.367], [9.925, 6.63, 12.643], [2.024, 6.709, 6.024], [6.22, 2.295, 5.762], [6.49, 9.203, 6.309], [7.465, 2.416, 8.078], [5.609, 8.139, 7.164], [10.561, 6.987, 10.185], [2.268, 9.375, 5.983], [1.56, 2.972, 9.741], [5.518, 10.246, 5.574], [5.161, 4.785, 23.494], [6.555, 4.789, 19.81], [7.646, 10.034, 21.727], [9.121, 3.034, 23.114], [2.133, 5.824, 18.518], [6.189, 1.267, 19.904], [1.545, 8.753, 19.919], [2.396, 3.031, 21.728], [5.163, 8.283, 23.491], [7.643, 3.035, 21.731], [10.368, 3.042, 21.526], [5.164, 1.284, 23.491], [1.48, 2.845, 17.76], [6.531, 4.785, 22.021], [5.121, 10.036, 21.534], [3.376, 7.342, 19.114], [6.99, 2.727, 18.058], [2.396, 6.53, 21.73], [2.721, 1.279, 23.541], [10.416, 1.286, 23.48], [8.718, 9.293, 19.015], [1.282, 4.781, 22.013], [8.154, 8.462, 16.251], [7.975, 8.285, 23.542], [2.72, 4.778, 23.543], [10.804, 9.455, 17.417], [5.62, 8.382, 19.877], [2.487, 8.919, 15.614], [5.296, 3.204, 19.376], [1.285, 8.28, 22.011], [5.117, 6.536, 21.536], [3.192, 2.907, 15.296], [1.314, 0.884, 15.657], [5.201, 7.817, 17.369], [10.808, 2.965, 19.34], [2.966, 5.464, 16.782], [7.674, 9.874, 14.859], [1.286, 1.28, 22.01], [7.976, 1.283, 23.541], [3.548, 10.249, 18.116], [7.557, 1.395, 14.228], [10.65, 10.106, 19.4], [7.825, 4.669, 18.037], [2.721, 8.282, 23.542], [10.534, 7.808, 15.101], [7.645, 6.534, 21.732], [2.398, 10.031, 21.725], [6.588, 7.061, 16.198], [10.902, 6.64, 17.999], [9.463, 2.113, 16.3], [10.414, 4.786, 23.487], [2.767, 1.665, 16.94], [10.416, 8.282, 23.482], [9.122, 6.532, 23.115], [5.116, 3.039, 21.536], [10.368, 6.535, 21.526], [7.974, 4.784, 23.544], [3.866, 3.03, 23.12], [9.122, 10.032, 23.112], [6.533, 1.283, 22.02], [10.372, 10.034, 21.526], [3.868, 10.03, 23.117], [5.916, 8.761, 15.08], [7.627, 0.573, 18.702], [1.34, 1.149, 19.9], [5.237, 6.488, 19.184], [3.868, 6.53, 23.12], [6.534, 8.284, 22.019], [3.681, 9.225, 19.802], [1.342, 4.614, 19.908], [4.012, 4.847, 19.402], [4.227, 9.258, 16.26], [8.451, 8.611, 13.512], [4.385, 0.662, 15.804], [7.475, 2.417, 16.015], [4.304, 2.806, 17.691], [7.237, 0.456, 16.724], [8.234, 6.384, 14.656], [4.434, 4.349, 16.147], [6.275, 6.769, 12.278], [9.429, 4.204, 18.86], [8.385, 4.086, 12.762], [7.815, 6.697, 17.922], [5.759, 5.344, 17.387], [4.262, 0.962, 13.084], [9.342, 1.333, 19.21], [4.438, 1.854, 14.537], [8.585, 2.18, 12.982], [9.994, 4.676, 11.852], [6.983, 5.379, 13.518], [9.465, 7.892, 17.655], [9.773, 10.334, 14.991], [0.79, 9.405, 15.664], [10.163, 2.174, 13.729]]}, "run_times": ["melt and quench of 2 cells with the learned potential PET-MAD, 64 runs (166 atoms): 2,218 to 4,771 s each on 4 vCPUs (AMD EPYC, Intel Xeon).", "r²SCAN relaxation, 128 runs (166 atoms): 93 to 1,556 s each on 16 vCPUs (AMD EPYC, Intel Xeon).", "HSE06 single point, 4 runs (166 atoms): 420 to 564 s each on 16 vCPUs (AMD EPYC)."]}